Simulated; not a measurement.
{"material": "amorphous SiO₂/largely crystalline HfO₂ with an oxide layer of 50% Ge and 50% V, at 3.6×10¹⁴ cations/cm²", "family": "thinner and thicker dipole layers between amorphous silica and largely crystalline hafnia", "design": {"dopant": "V", "codopant": "Ge", "share": 50, "cations": 4}, "added_cations_1e14_per_cm2": {"Ge": 1.81, "V": 1.81}, "method": "Learned potentials made this structure. NEP89 quenched the two films, and PET-MAD relaxed them, and then, with every mass set to 25 u, melted the middle of the stack at 5000 K, held it at 3200 K for 4.5 ps, cooled it to 1400 K in 9 ps and then to 100 K, and relaxed it. r²SCAN at 500 eV (PAW, Γ point, dipole correction) then relaxed it for up to 12 steps, towards 0.12 eV/Å. Atoms tagged 0 stayed where the potentials put them, and those tagged 2 moved as one body. The undoped stacks' and crystalline oxides' values were calculated beforehand in the DFT code, with the same PAW files. A threshold shift is the vacuum step of a blank, which is the same stack with a layer of HfO₂, less this stack's. The blank's layer has as many cations as this one. What HSE06 adds to the blank is taken from a blank with eight. No cell was tested for whether bonds still join the silica to the hafnia.", "check_against_measurements": "At this dose the method failed its check. With La, Al and Y, mean shifts from the blank were 0.165 V off, where predicting no shift gives 0.166, though the three came out in the measured order. From the stack with no layer, which wasn't the check's zero, they were 0.05 V off. The measured values were interpolated or scaled from other doses, and the other elements and quantities are unchecked at this one. No measured shift was compared for Ge. No measured shift was compared for V.", "limits": "There is no silicon channel, gate metal or fixed charge, and the layer was put at the interface by hand. The potentials have no explicit long-range electrostatics. PET-MAD's energies favour large dipoles more than r²SCAN's do, so it probably exaggerates differences between layers. The slab's free faces can set its gap. The melt's height is fixed by an assumed volume for each oxide, which the added thickness mostly repeats.", "note": "This is one small glass. Its step scatters from glass to glass by 0.6 to 1.2 V, depending on the layer, so only the mean of many is a prediction. A state's shares are as the DFT code divides it among the atoms, and another division would give other shares.", "zero_of_the_shifts": "The blank only adds HfO₂ to HfO₂, which should shift nothing, yet its vacuum step lies 0.21 ± 0.05 V from that of the stack with no layer, for an unknown cause. So the zero of these shifts is unsure by about that much, and those from the blank were mostly more negative than the measured ones. This layer's mean shift is negative from the blank and positive from the stack with no layer, so the calculation doesn't show which way it moves a threshold.", "threshold_shift_of_all_cells_V": {"mean": -0.14, "standard_error": 0.072, "cells": 121, "mean_from_the_stack_with_no_layer": 0.063}, "r2SCAN": {"vacuum_step_hafnia_less_silica_eV": -0.453, "slab_gap_eV": 2.361, "highest_filled_state_shares": {"O": 0.96, "Si": 0.0, "Hf": 0.04, "V": 0.0, "Ge": 0.0}, "lowest_empty_state_shares": {"O": 0.22, "Si": 0.0, "Hf": 0.04, "V": 0.74, "Ge": 0.0}, "threshold_shift_V": -0.994, "largest_force_left_eV_per_angstrom": 0.071, "dopants": {"Ge": {"effective_coordination_number": 3.47, "oxygen_bond_angstrom": 1.723, "share_of_its_oxygens_on_Si": 0.29, "share_of_its_oxygens_on_Hf": 0.71}, "V": {"effective_coordination_number": 4.05, "oxygen_bond_angstrom": 1.73, "share_of_its_oxygens_on_Si": 0.22, "share_of_its_oxygens_on_Hf": 0.67}}, "Si_O_Si_bridges": 46, "oxygens_on_one_Si": 4, "O_O_bonds": 0}, "structure_from_the_learned_potentials": {"cell_angstrom": [10.5, 10.5, 28.0], "elements": "O Si O O O O Si O O O Si O O Si O O Si Si Si O O Si O O O Si Si O Si O O O Si O O Si Si O O Si O Si O Si O O O O Si Si O O Si O O Si O O Si O O O O O O O Si O O O Si O O O Hf O O O O O Hf O O Hf O O Hf O O O Hf O O O Hf O O O Hf O Hf O O O O O O O O O O O Hf O O Hf Hf Hf O O Hf O O Hf Hf Hf Hf Hf Hf Hf O O O Hf Hf Hf O O O O O O Hf O O O O O O V O Ge V O O Ge O", "tags": "0100100010110011011101001011001101001001100010000001001000010111011011111122122211121122122121122121112221121222221121222221212221111111211112121111111111111", "positions_angstrom": [[7.891, 5.193, 6.392], [8.56, 1.968, 11.326], [6.822, 0.282, 8.122], [1.609, 0.13, 8.073], [1.844, 1.719, 10.322], [0.536, 1.276, 5.951], [8.693, 3.921, 7.056], [8.406, 7.182, 8.094], [3.48, 9.135, 11.838], [0.491, 7.145, 7.986], [8.819, 4.747, 10.157], [7.716, 1.782, 9.966], [2.058, 3.404, 5.442], [9.74, 7.282, 9.032], [9.767, 6.093, 10.154], [6.993, 8.919, 10.096], [4.563, 2.6, 8.331], [2.155, 8.62, 11.084], [3.423, 4.888, 11.664], [7.34, 5.252, 10.548], [5.439, 8.671, 7.826], [10.168, 10.226, 10.308], [3.94, 5.146, 5.304], [1.858, 6.798, 5.713], [2.888, 5.426, 10.217], [4.308, 0.776, 6.002], [5.958, 5.96, 10.932], [1.154, 9.841, 10.822], [6.03, 9.64, 8.976], [7.02, 7.79, 5.919], [5.93, 9.862, 12.284], [3.978, 1.167, 11.954], [7.302, 1.797, 8.388], [9.685, 8.784, 9.71], [4.41, 7.724, 5.558], [0.564, 7.515, 6.39], [6.887, 8.655, 11.712], [9.622, 7.086, 5.762], [4.414, 2.258, 5.254], [3.172, 2.224, 11.047], [9.398, 0.562, 11.498], [1.221, 1.483, 8.875], [6.127, 2.892, 8.429], [3.434, 6.524, 6.04], [5.038, 4.842, 11.64], [3.928, 3.719, 7.376], [5.436, 10.142, 5.645], [4.317, 1.161, 7.594], [8.194, 6.815, 6.513], [3.628, 3.622, 5.788], [8.135, 2.38, 7.104], [3.029, 5.75, 12.962], [0.884, 2.815, 6.372], [3.536, 6.479, 7.65], [10.194, 0.98, 9.218], [1.424, 10.497, 6.451], [8.848, 4.271, 8.617], [2.868, 0.084, 5.714], [5.616, 8.594, 6.209], [9.241, 3.474, 11.122], [0.703, 9.109, 6.132], [6.171, 7.214, 11.939], [2.792, 3.45, 11.994], [4.847, 10.284, 9.893], [10.112, 3.799, 6.283], [4.079, 2.73, 9.834], [3.546, 6.593, 9.258], [1.507, 2.741, 7.888], [5.126, 6.574, 9.671], [8.233, 8.633, 12.572], [4.575, 10.246, 11.496], [2.687, 7.903, 9.728], [0.959, 6.509, 14.668], [6.342, 0.767, 18.925], [10.109, 0.687, 21.217], [8.362, 10.071, 20.93], [5.761, 5.652, 14.767], [6.61, 9.749, 22.742], [8.36, 7.348, 20.738], [8.357, 2.098, 20.731], [8.472, 7.766, 18.68], [4.516, 4.002, 17.541], [9.833, 6.076, 19.162], [4.858, 8.602, 22.319], [10.273, 8.76, 18.936], [6.536, 3.196, 15.062], [1.358, 8.603, 22.323], [1.358, 4.825, 20.933], [6.951, 6.033, 19.174], [4.858, 10.072, 20.927], [8.358, 3.349, 22.317], [6.561, 8.615, 18.668], [8.359, 4.823, 20.93], [8.8, 6.474, 14.398], [10.218, 9.431, 16.705], [3.11, 2.056, 22.686], [3.113, 7.308, 22.695], [6.776, 8.372, 15.098], [6.609, 5.936, 21.221], [1.131, 5.697, 17.309], [0.493, 2.594, 17.069], [6.727, 3.286, 18.213], [4.856, 4.824, 20.931], [6.605, 7.308, 22.69], [6.608, 2.057, 22.684], [7.215, 0.496, 15.356], [1.594, 8.602, 16.944], [4.855, 7.349, 20.735], [3.225, 0.912, 19.063], [4.856, 2.098, 20.73], [10.105, 2.055, 22.689], [1.358, 10.073, 20.93], [3.108, 0.687, 21.215], [1.355, 7.351, 20.74], [0.992, 0.61, 16.91], [6.436, 10.179, 17.223], [8.36, 8.601, 22.321], [9.916, 5.681, 15.848], [3.107, 9.749, 22.743], [1.355, 2.1, 20.733], [4.857, 3.349, 22.316], [10.11, 9.748, 22.746], [10.106, 7.306, 22.699], [8.295, 4.316, 18.792], [10.108, 5.939, 21.224], [1.219, 7.368, 18.559], [1.357, 3.351, 22.319], [6.61, 0.686, 21.215], [3.107, 5.939, 21.223], [6.195, 4.629, 16.449], [9.783, 3.047, 18.485], [3.155, 6.067, 18.886], [2.231, 3.331, 17.407], [5.071, 7.333, 15.32], [2.987, 10.128, 17.547], [4.847, 7.588, 18.651], [6.608, 4.497, 22.744], [3.078, 8.641, 18.924], [9.556, 7.406, 16.934], [3.305, 5.703, 15.969], [9.615, 9.228, 14.853], [10.108, 4.496, 22.746], [4.897, 2.165, 18.531], [3.106, 4.497, 22.746], [8.408, 9.75, 17.489], [3.308, 8.017, 14.425], [7.672, 2.024, 12.717], [4.67, 8.929, 16.925], [8.174, 5.06, 16.892], [2.872, 4.99, 17.366], [1.404, 7.696, 12.196], [7.175, 1.832, 14.353], [2.143, 7.048, 13.664], [4.648, 0.934, 16.95], [10.303, 3.696, 15.631], [8.355, 8.154, 14.288], [5.475, 6.498, 17.11]]}, "structure_after_r2SCAN": {"cell_angstrom": [10.5, 10.5, 28.0], "elements": "O Si O O O O Si O O O Si O O Si O O Si Si Si O O Si O O O Si Si O Si O O O Si O O Si Si O O Si O Si O Si O O O O Si Si O O Si O O Si O O Si O O O O O O O Si O O O Si O O O Hf O O O O O Hf O O Hf O O Hf O O O Hf O O O Hf O O O Hf O Hf O O O O O O O O O O O Hf O O Hf Hf Hf O O Hf O O Hf Hf Hf Hf Hf Hf Hf O O O Hf Hf Hf O O O O O O Hf O O O O O O V O Ge V O O Ge O", "tags": "0100100010110011011101001011001101001001100010000001001000010111011011111122122211121122122121122121112221121222221121222221212221111111211112121111111111111", "positions_angstrom": [[7.891, 5.193, 6.392], [8.586, 2.009, 11.303], [6.822, 0.282, 8.122], [1.609, 0.13, 8.073], [1.842, 1.721, 10.323], [0.536, 1.276, 5.951], [8.693, 3.921, 7.056], [8.406, 7.182, 8.094], [3.496, 9.166, 11.776], [0.491, 7.145, 7.986], [8.841, 4.764, 10.151], [7.735, 1.801, 9.952], [2.058, 3.404, 5.442], [9.74, 7.282, 9.032], [9.793, 6.101, 10.149], [6.994, 8.911, 10.066], [4.563, 2.6, 8.331], [2.172, 8.642, 11.034], [3.45, 4.888, 11.641], [7.365, 5.276, 10.536], [5.439, 8.671, 7.826], [10.16, 10.234, 10.301], [3.94, 5.146, 5.304], [1.858, 6.798, 5.713], [2.905, 5.432, 10.2], [4.308, 0.776, 6.002], [5.982, 5.971, 10.935], [1.153, 9.848, 10.786], [6.03, 9.64, 8.976], [7.02, 7.79, 5.919], [5.949, 9.869, 12.268], [3.994, 1.189, 11.951], [7.302, 1.797, 8.388], [9.675, 8.793, 9.691], [4.41, 7.724, 5.558], [0.564, 7.515, 6.39], [6.912, 8.672, 11.681], [9.622, 7.086, 5.762], [4.414, 2.258, 5.254], [3.168, 2.233, 11.048], [9.413, 0.599, 11.487], [1.221, 1.483, 8.875], [6.127, 2.892, 8.429], [3.434, 6.524, 6.04], [5.065, 4.829, 11.606], [3.928, 3.719, 7.376], [5.436, 10.142, 5.645], [4.317, 1.161, 7.594], [8.194, 6.815, 6.513], [3.628, 3.622, 5.788], [8.135, 2.38, 7.104], [3.092, 5.774, 12.924], [0.884, 2.815, 6.372], [3.536, 6.479, 7.65], [10.191, 0.983, 9.2], [1.424, 10.497, 6.451], [8.848, 4.271, 8.617], [2.868, 0.084, 5.714], [5.616, 8.594, 6.209], [9.294, 3.495, 11.091], [0.703, 9.109, 6.132], [6.186, 7.237, 11.935], [2.793, 3.466, 11.982], [4.87, 10.324, 9.883], [10.112, 3.799, 6.283], [4.07, 2.731, 9.828], [3.565, 6.601, 9.253], [1.507, 2.741, 7.888], [5.142, 6.586, 9.673], [8.31, 8.68, 12.434], [4.599, 10.275, 11.484], [2.709, 7.922, 9.684], [1.13, 6.687, 14.644], [6.566, 0.868, 18.737], [10.318, 0.804, 20.991], [8.571, 10.188, 20.704], [6.089, 5.826, 14.62], [6.819, 9.866, 22.515], [8.569, 7.465, 20.512], [8.566, 2.215, 20.504], [8.653, 7.875, 18.468], [4.664, 4.129, 17.503], [10.057, 6.186, 18.934], [5.068, 8.719, 22.093], [10.488, 8.853, 18.683], [6.295, 3.245, 14.938], [1.567, 8.721, 22.096], [1.567, 4.942, 20.706], [7.195, 6.104, 18.926], [5.067, 10.189, 20.701], [8.567, 3.466, 22.09], [6.728, 8.688, 18.453], [8.568, 4.94, 20.704], [8.994, 6.563, 14.168], [10.427, 9.511, 16.523], [3.319, 2.174, 22.46], [3.322, 7.425, 22.469], [7.014, 8.546, 14.992], [6.818, 6.054, 20.995], [1.321, 5.749, 17.096], [0.662, 2.678, 16.734], [6.929, 3.372, 18.001], [5.066, 4.941, 20.705], [6.814, 7.426, 22.463], [6.817, 2.174, 22.458], [7.556, 0.721, 15.322], [1.786, 8.664, 16.74], [5.064, 7.466, 20.509], [3.411, 1.048, 18.828], [5.066, 2.215, 20.504], [10.314, 2.172, 22.463], [1.567, 10.19, 20.703], [3.317, 0.804, 20.989], [1.564, 7.468, 20.514], [1.182, 0.694, 16.666], [6.65, 10.264, 17.061], [8.569, 8.718, 22.095], [10.027, 5.746, 15.646], [3.316, 9.867, 22.516], [1.564, 2.217, 20.506], [5.066, 3.466, 22.09], [10.319, 9.865, 22.519], [10.315, 7.423, 22.472], [8.504, 4.381, 18.591], [10.317, 6.056, 20.998], [1.42, 7.438, 18.356], [1.566, 3.468, 22.092], [6.82, 0.803, 20.988], [3.316, 6.056, 20.997], [6.311, 4.756, 16.339], [10.032, 3.182, 18.192], [3.312, 6.198, 18.646], [2.43, 3.397, 16.915], [5.317, 7.471, 15.142], [3.168, 10.254, 17.325], [4.967, 7.727, 18.447], [6.817, 4.614, 22.518], [3.252, 8.803, 18.732], [9.676, 7.482, 16.699], [3.519, 5.699, 15.702], [9.841, 9.32, 14.645], [10.317, 4.613, 22.52], [5.104, 2.255, 18.333], [3.316, 4.614, 22.52], [8.615, 9.824, 17.328], [3.517, 8.109, 14.275], [7.66, 2.132, 12.651], [4.845, 9.043, 16.719], [8.32, 5.103, 16.664], [3.021, 5.049, 17.1], [1.462, 7.705, 12.151], [7.198, 1.999, 14.307], [2.3, 7.138, 13.605], [4.873, 1.037, 16.746], [10.409, 3.767, 15.32], [8.566, 8.249, 14.147], [5.584, 6.602, 16.925]]}, "run_times": ["melt and quench of 2 cells with the learned potential PET-MAD, 64 runs (157 atoms): 1,964 to 4,456 s each on 4 vCPUs (AMD EPYC, Intel Xeon).", "r²SCAN relaxation, 128 runs (157 atoms): 90 to 927 s each on 16 vCPUs (AMD EPYC, Intel Xeon).", "HSE06 single point, 4 runs (157 atoms): 409 to 701 s each on 16 vCPUs (AMD EPYC)."]}